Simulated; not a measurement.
{"formula": "Ti2TeSe6", "space_group": "C2/m", "property": "lattice thermal conductivity", "of": {"temperature_K": 300}, "method": {"name": "the phonons' Boltzmann equation with three-phonon, four-phonon and isotope scattering but none by electrons, and wave-like tunnelling between branches, on forces from r²SCAN+rVV10", "program": "The DFT code, phono3py 4.13 and FourPhonon 1.3, with our own scripts for the force constants", "known_error": "In our test of r²SCAN+rVV10 near 300 K on 14 crystals of layers or chains, and none of molecules, it was typically a factor of 1.4 from the measured value, and mostly too high. None of those was a metal or a magnet, or held hydrogen."}, "notes": ["The crystal is taken as perfectly ordered, and any mixing of its elements on one kind of site, as in a solid solution, would usually lower the conductivity, and greatly if their masses differ widely.", "The conductivity is a mean over directions, for the perfect lattice as it is at 0 K, whether or not that survives to this temperature.", "The force constants were fitted to the forces in 158 randomly displaced supercells, without the long-range forces of Born charges, which need a gap.", "Across weak bonds the value is the least sure: in three layered crystals, other random supercells moved it by 11 to 24%, and the ratio of the best direction to the worst by up to 37%.", "The strongest bonds set the cubic forces' share, which says little of a loosely held atom.", "The carriers' medians are weighted by the heat that each mode carries, and that of the free path needn't be the product of the other two. These medians follow whichever modes still carry the heat, so more scattering can raise them.", "The carriers' speed along a direction is only its part that way, and the figures that name no direction are of the mean.", "Branches are counted from the lowest at each wavevector.", "The phonons' mesh has 918 wavevectors, and a listed mode's share of the heat is that of all its equivalent wavevectors together. The modes nearest Γ also stand for the longer waves that the mesh misses, so their shares, and those of the lowest frequencies, depend on the mesh.", "Tunnelling between branches is in the conductivity, and is left out of the shares of the heat and of the medians.", "An element's sites are numbered in the order in which the structure lists them.", "The heat capacity and the diffusivity too are the vibrations' alone.", "The supercells' electrons are smeared by 0.2 eV, which weakens any anomaly that comes from the Fermi surface.", "Wavevectors q are in the reciprocal axes of the conventional cell.", "The values leave out spin–orbit coupling."], "caution": "Some of these results are doubtful; see the notes after them.", "structure": {"cell": {"a": 16.491, "b": 3.671, "c": 7.564, "beta": 104.19}, "sites": [["Ti", "4i", 0.3268, 0, 0.6551], ["Te", "2a", 0, 0, 0], ["Se", "4i", 0.1716, 0, 0.1033], ["Se", "4i", 0.1694, 0, 0.5819], ["Se", "4i", 0.4891, 0, 0.7245]], "relaxed_in": "r²SCAN+rVV10", "starting_structure": "a calculated one from the Alexandria database"}, "values": {"conductivity_W_per_m_K": 3.4, "conductivity_by_axis_W_per_m_K": {"a": 2.8, "b": 4.2, "c": 2.3}, "principal_conductivities_W_per_m_K": [1.1, 4.2, 4.8], "isotopically_pure_conductivity_W_per_m_K": 3.4, "conductivity_in_100_nm_grains_W_per_m_K": 2.1, "conductivity_by_axis_within_one_100_nm_grain_W_per_m_K": {"a": 1.5, "b": 3.0, "c": 1.3}, "frequency_below_which_heat_is_carried_in_100_nm_grains_cm-1": {"50%": 38, "90%": 97}, "percent_of_heat_by_the_lowest_three_branches_in_100_nm_grains": 67, "lattice_thermal_diffusivity_mm2_per_s": 2.1, "isochoric_heat_capacity_MJ_per_m3_K": 1.6, "heat_carriers": {"median_free_path_nm": 64, "median_speed_km_per_s": 2.5, "median_lifetime_ps": 26, "percent_of_heat_capacity_that_carries_half_the_heat": 0.62}, "heat_carriers_along_the_best_direction": {"median_speed_km_per_s": 2.5, "median_lifetime_ps": 27, "percent_of_heat_capacity_that_carries_half_the_heat": 0.2}, "heat_carriers_along_the_worst_direction": {"median_speed_km_per_s": 1.6, "median_lifetime_ps": 44, "percent_of_heat_capacity_that_carries_half_the_heat": 0.13}, "frequency_below_which_heat_is_carried_cm-1": {"50%": 29, "90%": 83}, "percent_of_heat_by_frequency_cm-1": {"0 to 20": 27, "20 to 40": 42, "40 to 60": 14, "60 to 80": 5, "80 to 100": 5, "100 to 120": 2, "over 120": 3}, "percent_of_heat_by_branch": {"1": 22, "2": 31, "3": 26, "4": 6, "5": 2, "6": 5, "7 to 27": 8}, "modes_that_carry_the_most_heat": [{"branch": 3, "at": "q = (0, 0, 1/9)", "equivalent_wavevectors": 2, "frequency_cm-1": 19, "speed_km_per_s": 4.5, "lifetime_ps": 96, "percent_of_heat": 3.9}, {"branch": 2, "at": "q = (1/3, 0, −1/9)", "equivalent_wavevectors": 2, "frequency_cm-1": 12, "speed_km_per_s": 3.0, "lifetime_ps": 160, "percent_of_heat": 3.8}, {"branch": 3, "at": "q = (1/3, 0, 0)", "equivalent_wavevectors": 2, "frequency_cm-1": 27, "speed_km_per_s": 4.5, "lifetime_ps": 50, "percent_of_heat": 2.9}, {"branch": 3, "at": "q = (1/3, 1/17, −1/9)", "equivalent_wavevectors": 4, "frequency_cm-1": 28, "speed_km_per_s": 4.1, "lifetime_ps": 33, "percent_of_heat": 2.4}, {"branch": 2, "at": "q = (0, 0, 1/9)", "equivalent_wavevectors": 2, "frequency_cm-1": 11, "speed_km_per_s": 2.6, "lifetime_ps": 160, "percent_of_heat": 2.3}, {"branch": 3, "at": "q = (0, 1/17, 1/9)", "equivalent_wavevectors": 4, "frequency_cm-1": 30, "speed_km_per_s": 4.4, "lifetime_ps": 27, "percent_of_heat": 2.1}, {"branch": 2, "at": "q = (0, 1/17, 0)", "equivalent_wavevectors": 2, "frequency_cm-1": 15, "speed_km_per_s": 2.8, "lifetime_ps": 110, "percent_of_heat": 1.9}, {"branch": 3, "at": "q = (0, 1/17, 0)", "equivalent_wavevectors": 2, "frequency_cm-1": 24, "speed_km_per_s": 4.4, "lifetime_ps": 42, "percent_of_heat": 1.9}], "heat_capacity_weighted_anharmonic_linewidth_percent_of_frequency": 6.3, "cubic_forces_at_classical_thermal_displacements_percent_of_harmonic": 19, "four_phonon_percent_of_heat_carrying_phonons_scattering": 9, "tunnelling_percent_of_conductivity": 9}, "ground_state": {"method": "r²SCAN+rVV10", "program": "dft", "energy_above_hull_meV_per_atom": 30, "magnetic_order": "none"}, "notes_on_the_results": {"notes": ["The direction of the lowest principal value lies 34° from c.", "In r²SCAN+rVV10 the crystal has no gap, or one of under 0.1 eV. Heat that electrons carry, which is most of a good metal's, is left out, and so is their scattering of phonons. In our test, InAs, InSb and black phosphorus, whose calculated gaps are under 0.1 eV, came within 13% of their measured conductivities. Cu, TiC and θ-TaN came within 15% of the lattice's part in published calculations that have that scattering, but W was 4 times as high. Al was about 2 to 3.5 times as high as published even without it. TiN, HfN, TaC and NbC, which were checked for their high values, were 4 to 9 times as high as published lattice parts.", "The conductivity would be 10% higher without four-phonon scattering, and 2% lower in the relaxation-time approximation.", "Our own correction for the longest sound waves, which phono3py's mesh samples poorly, gives 13% of the conductivity.", "The grains' walls are taken to scatter every phonon. The conductivity in grains includes 0.30 W/(m K) of tunnelling, which was calculated again with the walls' scattering added to the modes' widths. The values by axis within one grain include tunnelling.", "Tunnelling isn't calculated again for the mean values without four-phonon scattering and with one isotope of each element, but is held at 0.29 W/(m K).", "By the fitted force constants, the lowest optical mode at Γ is 48 cm⁻¹, with 58% of its kinetic energy on Se (21% on Se3 and 19% on Se2), 31% on Te and 11% on Ti; and the lowest mode of the waves that double the cell, at q = (1, 0, 1/2), is 15 cm⁻¹, moving the atoms mostly along b, with 68% of its kinetic energy on Se (23% on Se1 and 23% on Se2), 17% on Te and 15% on Ti. Under 40 cm⁻¹ the fit can be off by tens of cm⁻¹, and can hide a weak instability. A mode can be low because its atoms are heavy, so these shares needn't show which atom is held most loosely. But a separate calculation by frozen waves gave 36 cm⁻¹ for the lowest optical mode at Γ. So at least one of the two calculations is off there, and the conductivity may be too.", "At 300 K its phonons are strongly damped. Heat then also shifts their frequencies, which is left out, and can change the value by a third or more.", "A separate calculation of its harmonic spectrum, by frozen waves, found no imaginary mode at its own wavevectors.", "The remaining notes are on the crystal's structure and ground state.", "In r²SCAN+rVV10, a gap as narrow as this crystal's is often half the real one, or less."]}, "run_times": {"this_property": ["Drawing of randomly displaced supercells: 1 s on 4 vCPUs (AMD EPYC).", "r²SCAN+rVV10 single point, 162 runs: from 10 s (27 atoms, 3×3×3 k-mesh) to 2.0 min (45 atoms, 40 k-points) on 16 vCPUs, summing to 97 min.", "phono3py and FourPhonon, phonon Boltzmann transport with three-phonon scattering and randomly sampled four-phonon processes, after a fit of force constants to given forces (9 atoms, 918 three-phonon q-points): 4.7 min on 16 vCPUs (AMD EPYC).", "Together these used 27 vCPU-hours."]}}